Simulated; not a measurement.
{"material": "amorphous SiO₂/largely crystalline HfO₂ with an oxide layer of 50% La and 50% Y", "family": "dipole layers between amorphous silica and largely crystalline hafnia", "design": {"dopant": "Y", "codopant": "La", "share": 50}, "added_cations_1e14_per_cm2": {"La": 3.63, "Y": 3.63}, "method": "Learned potentials made this structure. NEP89 quenched the two films, and PET-MAD relaxed them, and then, with every mass set to 25 u, melted the middle of the stack at 5000 K, held it at 3200 K for 4.5 ps, cooled it to 1400 K in 9 ps and then to 100 K, and relaxed it. r²SCAN at 500 eV (PAW, Γ point, dipole correction) then relaxed it for up to 12 steps, towards 0.12 eV/Å. Atoms tagged 0 stayed where the potentials put them, and those tagged 2 moved as one body. The undoped stacks' and crystalline oxides' values were calculated beforehand in the DFT code, with the same PAW files. A threshold shift is the vacuum step of a blank, which is the same stack with a layer of HfO₂, less this stack's.", "check_against_measurements": "This method missed its check: for six elements, differences between mean shifts were 0.32 V off, where 0.25 was allowed and predicting no change gives 0.44. That supports a large change's direction, and not its size. The other quantities are unchecked. Measured with Y alone, in other stacks: −0.14 V for 0.1 nm of its oxide, and −0.22 V for 0.7 nm (Zheng et al., IEEE Transactions on Electron Devices, 2022).", "limits": "There is no silicon channel, gate metal or fixed charge, and the layer was put at the interface by hand. The potentials have no explicit long-range electrostatics. PET-MAD's energies favour large dipoles more than r²SCAN's do, so it probably exaggerates differences between layers. The slab's free faces can set its gap. The melt's height is fixed by an assumed volume for each oxide, which the added thickness mostly repeats.", "note": "This is one small glass. Its step scatters from glass to glass by 0.6 to 1.2 V, depending on the layer, so only the mean of many is a prediction. A state's shares are as the DFT code divides it among the atoms, and another division would give other shares.", "zero_of_the_shifts": "The blank only adds HfO₂ to HfO₂, which should shift nothing, yet its vacuum step lies 0.26 ± 0.05 V from that of the stack with no layer, for an unknown cause. So the zero of these shifts is unsure by about that much, and those from the blank were mostly more negative than the measured ones.", "threshold_shift_of_all_cells_V": {"mean": -0.47, "standard_error": 0.073, "cells": 127, "mean_from_the_stack_with_no_layer": -0.209}, "r2SCAN": {"vacuum_step_hafnia_less_silica_eV": -0.734, "slab_gap_eV": 4.324, "highest_filled_state_shares": {"O": 0.95, "Si": 0.0, "Hf": 0.05, "Y": 0.0, "La": 0.0}, "lowest_empty_state_shares": {"O": 0.52, "Si": 0.03, "Hf": 0.16, "Y": 0.05, "La": 0.24}, "threshold_shift_V": -0.883, "largest_force_left_eV_per_angstrom": 0.047, "dopants": {"La": {"effective_coordination_number": 5.15, "oxygen_bond_angstrom": 2.387, "share_of_its_oxygens_on_Si": 0.24, "share_of_its_oxygens_on_Hf": 0.71}, "Y": {"effective_coordination_number": 5.29, "oxygen_bond_angstrom": 2.238, "share_of_its_oxygens_on_Si": 0.4, "share_of_its_oxygens_on_Hf": 0.8}}, "Si_O_Si_bridges": 43, "oxygens_on_one_Si": 10, "O_O_bonds": 0}, "structure_from_the_learned_potentials": {"cell_angstrom": [10.5, 10.5, 29.0], "elements": "O O O O Si O Si O O O O O Si O O Si Si Si O Si Si O O O Si O Si O O Si O O O Si O O O O O Si Si O O Si O O O O O Si Si O O O O O O Si Si O Si O O O Si Si O O Si O O Si O O Hf Hf O O O O O O O O O Hf Hf O Hf O Hf Hf Hf Hf O O Hf O Hf O O O O O O O O Hf Hf O Hf Hf Hf O O O Hf O O O O O O Hf O Hf O O O O O O Hf Hf O O O Hf O O O O Hf Hf O Y O O O Y Y O La La O La La O Y O O O O O", "tags": "10110000110111101011100100001110110111110001000101110100000011100101001011211212112221121211122221221211121222221122222121121111121221211112221211111111111111111111", "positions_angstrom": [[2.697, 5.791, 10.573], [8.443, 6.073, 7.662], [6.167, 3.986, 11.799], [5.559, 10.202, 11.917], [9.724, 2.888, 8.143], [2.887, 0.908, 7.848], [4.263, 3.494, 6.816], [10.034, 6.24, 5.652], [0.849, 9.259, 9.896], [4.123, 9.14, 14.012], [4.219, 4.968, 6.149], [9.603, 6.544, 10.288], [3.516, 1.783, 9.104], [7.667, 4.963, 9.946], [0.694, 5.855, 12.293], [7.697, 0.242, 5.673], [2.231, 1.434, 11.978], [8.454, 5.959, 6.029], [7.203, 1.374, 10.729], [2.335, 5.802, 12.161], [8.328, 5.745, 14.399], [3.634, 6.554, 8.01], [2.22, 6.694, 5.846], [1.038, 2.298, 12.605], [1.938, 1.7, 6.761], [7.77, 4.581, 5.439], [6.352, 8.117, 5.933], [4.83, 7.526, 5.788], [8.675, 2.722, 12.142], [5.995, 0.342, 10.495], [9.597, 0.3, 11.466], [3.028, 2.708, 6.06], [8.92, 8.856, 8.876], [8.945, 5.54, 9.137], [8.655, 2.882, 6.956], [9.366, 1.991, 9.467], [4.945, 4.03, 15.846], [9.467, 5.312, 15.472], [2.524, 1.844, 10.401], [8.777, 1.618, 10.91], [7.491, 9.409, 8.316], [9.236, 10.458, 5.23], [0.541, 7.594, 7.747], [0.354, 9.73, 11.344], [6.641, 9.567, 5.201], [3.904, 3.24, 8.408], [10.012, 4.357, 8.778], [6.622, 9.651, 9.633], [6.643, 8.289, 7.516], [3.87, 6.472, 9.604], [7.232, 3.234, 12.793], [5.133, 5.45, 9.788], [7.672, 0.173, 7.307], [8.885, 6.473, 13.04], [0.144, 10.117, 7.514], [0.609, 8.67, 5.346], [5.844, 3.1, 6.645], [0.024, 8.908, 8.595], [0.727, 7.261, 6.146], [7.322, 1.73, 5.121], [9.946, 6.805, 11.87], [2.717, 4.497, 13.024], [4.11, 7.93, 10.196], [1.306, 0.767, 5.589], [0.179, 10.134, 5.884], [6.346, 5.33, 10.837], [0.671, 2.4, 7.562], [6.721, 9.705, 14.748], [3.73, 6.478, 6.413], [7.495, 7.1, 5.387], [4.856, 1.079, 9.654], [7.357, 3.101, 6.027], [2.281, 3.425, 15.851], [5.07, 1.907, 20.342], [7.516, 7.169, 23.451], [0.784, 3.623, 19.585], [7.94, 7.541, 18.05], [8.664, 1.92, 23.879], [2.928, 6.36, 15.952], [8.99, 3.671, 22.066], [8.064, 10.198, 19.157], [3.02, 7.53, 19.129], [3.413, 5.416, 23.876], [1.016, 3.667, 21.873], [0.977, 8.919, 23.832], [3.962, 9.026, 18.261], [1.091, 0.364, 19.783], [8.665, 8.918, 23.879], [5.641, 2.251, 16.884], [6.264, 3.672, 21.866], [3.278, 4.713, 16.998], [5.255, 0.291, 13.933], [9.436, 8.918, 18.37], [7.516, 3.67, 23.452], [3.419, 8.923, 23.875], [6.223, 8.921, 23.82], [4.855, 8.922, 22.346], [10.35, 5.431, 20.204], [10.107, 8.92, 22.357], [3.418, 1.92, 23.875], [10.008, 3.662, 18.053], [3.735, 3.67, 22.058], [8.755, 9.417, 16.458], [4.418, 1.406, 15.425], [1.799, 2.119, 18.729], [3.74, 7.17, 22.066], [0.088, 7.219, 18.082], [4.855, 1.922, 22.345], [7.519, 0.168, 23.452], [0.974, 1.921, 23.834], [10.107, 1.921, 22.358], [2.269, 3.668, 23.456], [6.222, 0.378, 19.663], [0.227, 10.475, 17.975], [8.988, 7.173, 22.061], [6.219, 5.421, 23.823], [2.269, 7.17, 23.456], [6.266, 7.168, 21.864], [1.018, 7.173, 21.872], [4.957, 5.434, 20.269], [3.739, 0.172, 22.059], [2.022, 5.045, 18.698], [5.268, 0.309, 17.853], [2.274, 0.169, 23.457], [7.32, 6.757, 15.163], [1.264, 6.901, 19.657], [0.063, 1.504, 15.448], [10.25, 1.901, 20.259], [2.826, 10.348, 19.169], [0.971, 5.424, 23.824], [7.688, 4.329, 13.898], [8.661, 5.422, 23.875], [4.852, 5.419, 22.348], [2.648, 8.071, 14.947], [6.223, 1.923, 23.819], [5.29, 9.045, 20.032], [6.928, 2.21, 18.687], [5.902, 3.74, 19.725], [7.287, 5.045, 18.982], [8.992, 0.17, 22.066], [1.017, 0.169, 21.876], [6.266, 0.169, 21.866], [6.986, 8.355, 16.254], [10.103, 5.423, 22.351], [3.576, 1.468, 12.888], [9.079, 5.573, 17.785], [7.369, 2.039, 16.073], [2.953, 7.09, 12.948], [4.581, 3.567, 18.213], [6.244, 6.999, 19.514], [4.271, 3.338, 13.961], [0.119, 8.903, 20.136], [2.126, 1.039, 16.672], [0.511, 3.627, 14.31], [1.639, 10.367, 12.058], [9.655, 10.157, 14.46], [8.941, 1.673, 17.607], [10.259, 8.41, 12.09], [4.851, 8.063, 12.127], [6.283, 2.111, 13.452], [0.87, 8.857, 14.766], [5.461, 7.855, 17.427], [6.368, 6.59, 11.813], [2.999, 9.304, 16.516]]}, "structure_after_r2SCAN": {"cell_angstrom": [10.5, 10.5, 29.0], "elements": "O O O O Si O Si O O O O O Si O O Si Si Si O Si Si O O O Si O Si O O Si O O O Si O O O O O Si Si O O Si O O O O O Si Si O O O O O O Si Si O Si O O O Si Si O O Si O O Si O O Hf Hf O O O O O O O O O Hf Hf O Hf O Hf Hf Hf Hf O O Hf O Hf O O O O O O O O Hf Hf O Hf Hf Hf O O O Hf O O O O O O Hf O Hf O O O O O O Hf Hf O O O Hf O O O O Hf Hf O Y O O O Y Y O La La O La La O Y O O O O O", "tags": "10110000110111101011100100001110110111110001000101110100000011100101001011211212112221121211122221221211121222221122222121121111121221211112221211111111111111111111", "positions_angstrom": [[2.734, 5.924, 10.502], [8.443, 6.073, 7.662], [6.224, 4.095, 11.806], [5.585, 10.357, 11.851], [9.724, 2.888, 8.143], [2.887, 0.908, 7.848], [4.263, 3.494, 6.816], [10.034, 6.24, 5.652], [0.884, 9.318, 9.856], [4.347, 9.249, 13.929], [4.219, 4.968, 6.149], [9.738, 6.607, 10.194], [3.544, 1.784, 9.081], [7.735, 5.049, 9.978], [0.8, 5.961, 12.262], [7.697, 0.242, 5.673], [2.281, 1.518, 11.976], [8.454, 5.959, 6.029], [7.26, 1.452, 10.653], [2.439, 5.96, 12.091], [8.49, 5.883, 14.277], [3.634, 6.554, 8.01], [2.22, 6.694, 5.846], [1.054, 2.38, 12.526], [1.938, 1.7, 6.761], [7.77, 4.581, 5.439], [6.352, 8.117, 5.933], [4.83, 7.526, 5.788], [8.753, 2.824, 12.06], [6.053, 0.427, 10.425], [9.644, 0.352, 11.452], [3.028, 2.708, 6.06], [8.922, 8.852, 8.868], [8.996, 5.576, 9.125], [8.655, 2.882, 6.956], [9.425, 1.967, 9.438], [5.352, 4.235, 15.594], [9.731, 5.503, 15.254], [2.611, 1.873, 10.4], [8.828, 1.673, 10.887], [7.491, 9.409, 8.316], [9.236, 10.458, 5.23], [0.541, 7.594, 7.747], [0.421, 9.798, 11.307], [6.641, 9.567, 5.201], [3.904, 3.24, 8.408], [10.012, 4.357, 8.778], [6.664, 9.668, 9.651], [6.643, 8.289, 7.516], [3.94, 6.554, 9.575], [7.355, 3.369, 12.758], [5.186, 5.508, 9.767], [7.672, 0.173, 7.307], [8.922, 6.515, 12.838], [0.144, 10.117, 7.514], [0.609, 8.67, 5.346], [5.844, 3.1, 6.645], [0.024, 8.908, 8.595], [0.727, 7.261, 6.146], [7.322, 1.73, 5.121], [10.052, 6.881, 11.776], [2.878, 4.642, 12.895], [4.205, 8.025, 10.106], [1.306, 0.767, 5.589], [0.179, 10.134, 5.884], [6.393, 5.42, 10.825], [0.671, 2.4, 7.562], [7.003, 9.885, 14.564], [3.73, 6.478, 6.413], [7.495, 7.1, 5.387], [4.926, 1.102, 9.533], [7.357, 3.101, 6.027], [2.722, 3.634, 15.598], [5.582, 2.193, 20.091], [8.06, 7.481, 23.203], [1.292, 3.949, 19.337], [8.392, 7.856, 17.876], [9.208, 2.231, 23.63], [3.224, 6.541, 15.78], [9.534, 3.982, 21.818], [8.604, 10.52, 19.01], [3.483, 7.89, 18.996], [3.958, 5.727, 23.628], [1.561, 3.978, 21.625], [1.522, 9.23, 23.583], [4.437, 9.33, 18.08], [1.598, 0.678, 19.537], [9.21, 9.229, 23.631], [6.129, 2.471, 16.663], [6.809, 3.983, 21.618], [3.716, 4.905, 16.778], [5.462, 0.407, 13.868], [9.903, 9.224, 18.145], [8.061, 3.981, 23.204], [3.964, 9.234, 23.627], [6.768, 9.232, 23.572], [5.4, 9.233, 22.097], [10.834, 5.746, 19.954], [10.652, 9.231, 22.108], [3.963, 2.231, 23.627], [10.502, 4.014, 17.812], [4.28, 3.981, 21.81], [9.09, 9.76, 16.296], [4.759, 1.582, 15.356], [2.242, 2.447, 18.419], [4.284, 7.482, 21.818], [0.559, 7.533, 17.821], [5.4, 2.233, 22.097], [8.063, 0.48, 23.204], [1.519, 2.232, 23.585], [10.651, 2.232, 22.11], [2.813, 3.98, 23.208], [6.751, 0.659, 19.442], [0.688, 10.765, 17.759], [9.533, 7.484, 21.812], [6.763, 5.732, 23.575], [2.813, 7.481, 23.208], [6.81, 7.48, 21.616], [1.562, 7.484, 21.624], [5.444, 5.724, 20.024], [4.283, 0.484, 21.811], [2.538, 5.362, 18.497], [5.886, 0.468, 17.59], [2.818, 0.481, 23.209], [7.609, 6.97, 15.08], [1.728, 7.225, 19.417], [0.396, 1.833, 15.344], [10.771, 2.213, 20.006], [3.343, 10.764, 18.862], [1.516, 5.735, 23.576], [7.805, 4.467, 13.851], [9.206, 5.734, 23.627], [5.397, 5.731, 22.099], [2.852, 8.281, 14.863], [6.767, 2.234, 23.571], [5.778, 9.352, 19.829], [7.394, 2.493, 18.435], [6.377, 4.034, 19.479], [7.759, 5.33, 18.73], [9.536, 0.481, 21.818], [1.562, 0.48, 21.628], [6.811, 0.48, 21.618], [7.361, 8.625, 16.117], [10.647, 5.734, 22.103], [3.592, 1.576, 12.933], [9.528, 5.89, 17.572], [7.843, 2.262, 15.833], [3.039, 7.267, 12.846], [5.069, 3.826, 17.973], [6.717, 7.292, 19.307], [4.448, 3.479, 13.837], [0.633, 9.204, 19.893], [2.51, 1.232, 16.411], [0.812, 3.884, 14.214], [1.696, 10.448, 12.021], [9.925, 10.565, 14.306], [9.442, 1.999, 17.447], [10.356, 8.471, 12.044], [4.952, 8.206, 12.033], [6.439, 2.204, 13.364], [1.15, 9.239, 14.708], [5.868, 8.062, 17.279], [6.41, 6.699, 11.766], [3.384, 9.485, 16.38]]}, "run_times": ["melt and quench of 2 cells with the learned potential PET-MAD, 64 runs (164 atoms): 2,555 to 6,030 s each on 4 vCPUs (AMD EPYC, Intel Xeon).", "r²SCAN relaxation, 128 runs (164 atoms): 91 to 1,056 s each on 16 vCPUs (AMD EPYC, Intel Xeon).", "HSE06 single point, 4 runs (164 atoms): 394 to 1,043 s each on 16 vCPUs (AMD EPYC, Intel Xeon)."]}